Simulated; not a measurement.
{"material": "amorphous Si₆₅H₃₅ at 1.953 g/cm³", "family": "covalent amorphous films", "design": {"base": "Si", "second": "H", "second_percent": 35, "third": null, "third_percent": 0, "fourth": null, "fourth_percent": 0, "packing": 91}, "nominal_atomic_percent": {"H": 35.0, "Si": 65.0}, "method": "One cell of this glass, which learned potentials quenched from the melt and DFT then relaxed. One cell's values scatter about the glass's. Springs hindered gas molecules from forming while it was hot, and where there is Si they also hinder any O from bonding to C or H. The density is an input. So fast a quench leaves far more dangling bonds than a real film has, and the composition may really crystallise or unmix. VASP then calculated the cells in r²SCAN+rVV10 at one k-point, without spin. A learned potential proposes how the ions follow a strain or a field, and directions in which it slides are pinned. That can leave one cell's modulus a fifth too high. The moduli are Voigt's averages, an upper bound. Neighbours are counted within 0.4 Å of the sum of their covalent radii but not across four-membered rings, and their means are over the atoms other than hydrogen. The mean bond length averages each kind of bond's median, and leaves out bonds to hydrogen. The formation energy is from the elements' crystals and molecules, with no correction. The electrons' responses are plain r²SCAN's. The spectrum is of independent electrons on a finer mesh, with the empty bands raised by HSE06's shift. The index is at 633 nm, from ε∞ in a finite field, with that spectrum's dispersion.", "check_against_measurements": {"summary": "Against measurements on deposited films, at their measured densities, this method's mean error, and its root-mean-square error in a change, were: Young's modulus 15% high and 31% (9 cases, and 4 with no value); index 31% high and 76% (10 cases, and 7 with no value); dielectric constant κ 4% low and 23% (13 cases, and 1 with no value). Over amorphous materials of all sorts, they were 1% high and 2% for 50 bond lengths, and 1% high and 13% for 53 coordination numbers. The index did no better than predicting no change. No formation energy or thermal conductivity was compared.", "properties": {"Young's modulus": {"bar": "missed, with an error in a change of 31%, against a bar of 22% and 143% for predicting no change", "least_change_taken_as_resolved": "37%"}, "dielectric constant κ": {"bar": "missed, with an error in a change of 23%, against a bar of 15% and 40% for predicting no change", "least_change_taken_as_resolved": "27%"}, "mean bond length": {"bar": "missed, with an error in a change of 2.7% among films, against a bar of 2% and 22% for predicting no change", "least_change_taken_as_resolved": "4%"}, "mean coordination number": {"bar": "missed, with an error in a change of 13% (15% among films), against a bar of 10% and 69% for predicting no change", "least_change_taken_as_resolved": "17%"}}, "failed": {"refractive index": "an error in a change of 76%, against a bar of 3.5% and 18% for predicting no change"}}, "atoms_in_the_cell": {"H": 46, "Si": 85}, "density_g_per_cm3": 1.953, "youngs_modulus_gpa": 70.692, "mean_coordination": 3.988, "mean_bond_length_angstrom": 2.35, "formation_energy_ev_per_atom": 0.201, "pressure_gpa": 0.6, "bulk_modulus_gpa": 46.893, "shear_modulus_gpa": 28.305, "hse06_gap_between_levels_at_gamma_ev": 0.388, "failures": ["It gave no response to a field. Its gap in r²SCAN is under 0.25 eV, which is too narrow for a finite field."], "structure_from_the_learned_potential": {"cubic_cell_side_angstrom": 12.743, "positions_angstrom": {"H": [[0.088, 2.166, 2.03], [11.741, 11.797, 7.344], [2.646, 8.91, 9.041], [0.398, 8.128, 9.197], [9.16, 12.149, 9.437], [11.135, 2.086, 10.711], [12.161, 4.029, 0.569], [7.673, 0.79, 10.985], [8.623, 2.908, 10.923], [2.79, 10.629, 8.383], [1.949, 1.548, 3.196], [11.648, 0.507, 5.891], [8.844, 0.11, 6.944], [12.453, 0.589, 3.681], [4.216, 7.483, 7.501], [9.589, 1.178, 3.771], [11.255, 2.768, 8.49], [6.855, 4.543, 2.627], [12.439, 4.39, 2.588], [11.823, 6.824, 8.516], [5.514, 4.456, 6.739], [8.64, 3.159, 2.53], [10.799, 9.861, 8.36], [8.728, 2.335, 5.311], [9.962, 4.3, 4.234], [8.779, 5.633, 1.252], [11.599, 11.369, 4.431], [1.864, 9.14, 7.12], [9.522, 4.137, 6.822], [10.805, 6.476, 10.264], [0.156, 10.388, 8.863], [7.858, 7.363, 12.297], [1.668, 6.949, 7.295], [12.536, 4.71, 8.11], [11.8, 3.968, 6.02], [8.038, 4.855, 12.176], [6.415, 4.32, 8.714], [6.407, 0.652, 7.641], [0.92, 2.286, 7.3], [9.73, 3.93, 0.532], [7.086, 2.064, 9.378], [11.673, 2.742, 4.115], [6.596, 2.333, 6.288], [4.804, 9.521, 8.466], [10.499, 9.715, 3.112], [5.638, 3.459, 10.609]], "Si": [[1.474, 2.686, 9.63], [3.077, 4.86, 3.049], [9.011, 5.443, 7.341], [11.558, 7.164, 1.051], [7.574, 0.662, 12.462], [2.86, 4.35, 8.526], [11.548, 6.651, 5.489], [9.893, 9.784, 11.485], [5.883, 1.438, 8.788], [7.291, 2.214, 4.976], [1.716, 8.121, 9.868], [2.141, 5.678, 6.689], [3.732, 12.593, 6.185], [7.668, 8.579, 4.609], [11.127, 0.832, 11.525], [2.262, 8.093, 1.167], [2.578, 3.074, 11.69], [6.943, 11.213, 0.094], [1.803, 9.412, 5.669], [10.37, 11.79, 10.242], [8.07, 8.407, 2.234], [4.94, 3.528, 11.924], [6.319, 3.983, 3.898], [3.368, 9.716, 2.355], [9.184, 9.845, 5.846], [0.506, 7.401, 2.609], [10.69, 6.992, 7.593], [3.599, 2.175, 5.806], [8.222, 9.073, 9.854], [12.299, 5.313, 12.563], [9.773, 5.776, 4.192], [8.699, 4.388, 10.935], [5.388, 8.399, 7.679], [0.857, 5.223, 3.419], [11.765, 2.962, 2.665], [10.217, 11.754, 1.84], [6.694, 7.621, 0.463], [4.29, 2.974, 3.677], [5.901, 11.691, 5.557], [7.557, 5.217, 9.08], [8.924, 12.593, 3.655], [8.295, 11.957, 5.883], [4.151, 12.691, 12.132], [0.462, 12.614, 11.945], [4.821, 6.995, 10.816], [6.672, 7.332, 9.374], [10.931, 5.069, 10.722], [1.216, 0.265, 9.558], [7.925, 6.42, 5.49], [2.757, 6.075, 10.171], [12.725, 8.426, 4.628], [6.586, 0.27, 3.75], [3.649, 6.294, 4.881], [1.851, 5.196, 12.15], [6.493, 10.554, 10.604], [4.854, 1.142, 2.413], [1.801, 11.638, 5.046], [5.235, 9.039, 11.886], [11.055, 9.985, 4.47], [5.318, 5.749, 12.714], [3.293, 6.018, 1.03], [9.753, 2.915, 1.595], [0.298, 4.7, 5.599], [5.791, 5.503, 5.496], [5.68, 9.355, 5.508], [5.576, 1.607, 0.285], [2.208, 1.081, 0.051], [3.146, 12.063, 8.484], [9.634, 9.03, 7.958], [4.963, 12.323, 9.946], [4.693, 10.725, 0.64], [12.482, 11.098, 1.06], [1.428, 9.112, 11.954], [2.594, 0.578, 2.259], [0.158, 0.587, 5.096], [3.704, 8.662, 4.502], [4.663, 3.169, 7.657], [1.651, 11.259, 2.677], [11.928, 9.109, 12.539], [1.289, 2.478, 5.857], [9.536, 6.625, 2.052], [9.702, 0.886, 0.574], [12.189, 11.688, 8.751], [12.132, 3.754, 9.179], [8.838, 10.164, 0.848]]}}, "structure_relaxed_by_dft": {"cubic_cell_side_angstrom": 12.743, "positions_angstrom": {"H": [[0.175, 2.261, 1.882], [11.73, 11.798, 7.36], [2.374, 8.878, 8.938], [0.205, 7.959, 9.375], [9.17, 12.18, 9.473], [11.182, 2.099, 10.775], [12.191, 4.04, 0.512], [7.727, 0.824, 10.996], [8.679, 2.867, 10.819], [2.792, 10.589, 8.389], [1.962, 1.585, 3.195], [11.622, 0.47, 5.882], [8.806, 0.048, 7.034], [12.457, 0.58, 3.657], [4.202, 7.487, 7.532], [9.581, 1.268, 3.804], [11.237, 2.718, 8.515], [6.855, 4.572, 2.668], [12.458, 4.501, 2.517], [11.797, 6.779, 8.491], [5.481, 4.48, 6.758], [8.687, 3.268, 2.476], [10.793, 9.89, 8.35], [8.686, 2.287, 5.463], [10.014, 4.262, 4.228], [8.837, 5.631, 1.178], [11.599, 11.33, 4.466], [1.85, 9.112, 7.137], [9.489, 4.121, 6.837], [10.778, 6.483, 10.244], [0.171, 10.377, 8.886], [7.924, 7.343, 12.27], [1.6, 6.954, 7.274], [12.486, 4.702, 8.08], [11.641, 3.841, 5.94], [8.016, 4.729, 12.195], [6.372, 4.352, 8.748], [6.365, 0.64, 7.621], [0.937, 2.202, 7.306], [9.837, 3.921, 0.431], [7.106, 2.097, 9.338], [11.805, 2.734, 4.03], [6.482, 2.344, 6.29], [4.84, 9.562, 8.488], [10.466, 9.674, 3.109], [5.668, 3.47, 10.573]], "Si": [[1.492, 2.704, 9.604], [3.078, 4.837, 3.021], [8.982, 5.429, 7.36], [11.593, 7.178, 1.048], [7.607, 0.697, 12.474], [2.833, 4.403, 8.476], [11.504, 6.636, 5.487], [9.931, 9.795, 11.512], [5.895, 1.445, 8.782], [7.27, 2.204, 5.028], [1.587, 8.086, 9.911], [2.027, 5.675, 6.633], [3.735, 12.561, 6.175], [7.661, 8.539, 4.599], [11.174, 0.834, 11.576], [2.275, 8.109, 1.134], [2.593, 3.093, 11.672], [6.978, 11.254, 0.137], [1.784, 9.388, 5.685], [10.387, 11.814, 10.267], [8.082, 8.385, 2.221], [4.956, 3.55, 11.884], [6.329, 3.987, 3.934], [3.378, 9.716, 2.364], [9.177, 9.826, 5.842], [0.549, 7.382, 2.601], [10.652, 6.989, 7.59], [3.574, 2.139, 5.761], [8.226, 9.109, 9.873], [12.326, 5.342, 12.532], [9.771, 5.735, 4.166], [8.7, 4.35, 10.932], [5.375, 8.409, 7.695], [0.869, 5.219, 3.496], [11.868, 3.029, 2.591], [10.214, 11.774, 1.908], [6.737, 7.613, 0.414], [4.305, 2.967, 3.662], [5.906, 11.666, 5.549], [7.53, 5.232, 9.112], [8.938, 12.664, 3.71], [8.289, 11.952, 5.911], [4.175, 12.695, 12.154], [0.511, 12.577, 11.952], [4.798, 7.016, 10.826], [6.671, 7.364, 9.403], [10.927, 5.075, 10.71], [1.241, 0.28, 9.537], [7.944, 6.382, 5.483], [2.75, 6.099, 10.143], [12.713, 8.392, 4.615], [6.588, 0.277, 3.753], [3.611, 6.268, 4.87], [1.877, 5.216, 12.138], [6.514, 10.604, 10.628], [4.875, 1.136, 2.391], [1.76, 11.612, 5.067], [5.254, 9.053, 11.871], [11.048, 9.948, 4.461], [5.331, 5.75, 12.711], [3.312, 6.037, 1.033], [9.812, 2.977, 1.564], [0.164, 4.613, 5.619], [5.757, 5.528, 5.529], [5.683, 9.325, 5.511], [5.598, 1.642, 0.266], [2.232, 1.098, 0.047], [3.148, 12.027, 8.474], [9.629, 9.04, 7.973], [4.951, 12.343, 9.957], [4.733, 10.729, 0.666], [12.465, 11.124, 1.109], [1.507, 9.256, 11.938], [2.607, 0.605, 2.264], [0.136, 0.569, 5.092], [3.696, 8.648, 4.504], [4.595, 3.135, 7.642], [1.666, 11.273, 2.687], [11.991, 9.136, 12.552], [1.263, 2.464, 5.852], [9.567, 6.604, 2.034], [9.728, 0.905, 0.616], [12.206, 11.687, 8.764], [12.116, 3.737, 9.161], [8.863, 10.173, 0.87]]}}, "run_times": ["melt and quenches on learned NEPs in LAMMPS, and an anneal on PET-MAD-S 1.6, 6 runs (131 to 132 atoms): 4,060 to 4,914 s each on 4 vCPUs (Intel Xeon).", "r²SCAN+rVV10 relaxation in VASP, 6 runs (131 to 132 atoms): 301 to 1,218 s each on 16 vCPUs (AMD EPYC, Intel Xeon).", "r²SCAN response to a field in VASP, 2 runs (131 to 132 atoms): 614 to 649 s each on 16 vCPUs (Intel Xeon).", "r²SCAN+rVV10 force constants in VASP, 2 runs (131 to 132 atoms): 274 to 323 s each on 16 vCPUs (Intel Xeon).", "r²SCAN+rVV10 elastic constants in VASP, 6 runs (131 to 132 atoms): 488 to 1,387 s each on 16 vCPUs (AMD EPYC, Intel Xeon).", "HSE06 levels in VASP, 4 runs (131 to 132 atoms): 85 to 239 s each on 16 vCPUs (AMD EPYC, Intel Xeon).", "r²SCAN optical spectrum in VASP, 4 runs (131 to 132 atoms): 256 to 439 s each on 16 vCPUs (AMD EPYC).", "r²SCAN response to a field in VASP, with no result, 2 runs: 41 to 86 s each on 16 vCPUs (AMD EPYC)."]}